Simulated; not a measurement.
{"formula": "Ba2SnBiSb", "space_group": "Pmmn", "property": "band gap", "method": {"name": "HSE06, without phonons or spin–orbit coupling, but for the values that name the coupling", "program": "dft", "known_error": "In our tests HSE06 closed several narrow gaps, of up to 0.3 eV, and an optical one of 0.75 eV. A zero can also be false where the real crystal has a lower symmetry."}, "structure": {"origin_choice": 2, "cell": {"a": 4.846, "b": 10.223, "c": 7.413}, "sites": [["Ba", "4e", 0.25, 0.5293, 0.2481], ["Sn", "2a", 0.25, 0.25, 0.5516], ["Bi", "2b", 0.25, 0.75, 0.7095], ["Sb", "2a", 0.25, 0.25, 0.9478]], "relaxed_in": "r²SCAN+rVV10", "starting_structure": "a calculated one from the Alexandria database"}, "values": {"band_gap_eV": 0.0, "band_gap_with_spin_orbit_eV": 0.0}, "ground_state": {"method": "r²SCAN+rVV10", "program": "dft", "energy_above_hull_meV_per_atom": 46, "band_gap_eV": 0.0, "band_gap_with_spin_orbit_eV": 0.0, "magnetic_order": "none"}, "notes_on_the_results": {"notes": ["When HSE06 is made self-consistent with spin–orbit coupling, there is still no gap."]}, "run_times": {"this_property": ["HSE06 single point with band energies (10 atoms, 54 k-points, bands at 12 k-points): 37 s on 16 vCPUs (AMD EPYC).", "r²SCAN+SOC single point with band energies (10 atoms, 90 k-points, with a search for the band edges over many further k-points): 27 s on 16 vCPUs (AMD EPYC).", "HSE06+SOC single point with band energies (10 atoms, 54 k-points, bands at 5 k-points): 2.5 min on 32 vCPUs (AMD EPYC).", "r²SCAN single point, 2 runs (10 atoms): 13 s (45 k-points) and 28 s (240 k-points) on 4 vCPUs (AMD EPYC).", "r²SCAN single point with band energies (10 atoms, 120 k-points, bands at 138 k-points): 14 s on 16 vCPUs (AMD EPYC).", "Together these used 1.7 vCPU-hours."]}}